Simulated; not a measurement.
{"what": "Modifying a surface, as before an etch: added HCl, on a rearranged form of bare monoclinic HfO₂(001)", "coverage": "1 HCl molecule in the cell, which is 0.9 per nm², or 1/4 for each (1×1) cell of the unreconstructed face", "series": "The coverage changes, through 1, 3, 6, 9 and 12 in the cell.", "method": "Plane-wave PAW DFT in our DFT code, with a smooth cutoff centred on 570 eV, a Γ-centred 2×2 mesh, a dipole correction, and Gaussian smearing of 0.02 eV, extrapolated to zero. Slabs and gases were relaxed in r²SCAN+rVV10. RPBE, rev-vdW-DF2 and HSE06 are single points on the r²SCAN+rVV10 structures and lattice, and of those only rev-vdW-DF2 has dispersion. The cell keeps the untreated lattice, so a modified layer can be strained. Energies have no zero-point, thermal or spin–orbit terms, and none is a barrier. Each slab's energy had a search for lower electronic states, spin-polarised ones included (a lighter one in HSE06). Each gas is the lowest of a few shapes, in each functional's own lowest spin, which needn't be the measured ground state.", "starting_surface": "Hf₃₂O₆₄, over 105.5 Å². The slab was cut from the bulk crystal, with 4 trilayers, of which the lowest is held. Its back is bare and relaxed. All that, and any count in its name, describes the surface as it was first made. A further search with nothing added, on learned potentials and then in DFT, found a rearranged form, which is the start here. Its energy against the first, in eV a cell, is -0.35 in r²SCAN+rVV10, -0.07 in RPBE and -0.15 in rev-vdW-DF2. Back bonds broken: 2 Hf–O. New ones: 2 Hf–O. A real surface needn't have this form.", "search": "Basin hopping with short anneals, on the learned potentials PET-MAD-XS and PET-MAD-S (1.6), which have no spin, tried 4,850 structures, with the added atoms on the surface, in its bonds and beneath it. The lowest from a search that began on the surface as it was first made was a start and a candidate too. The lowest structures on like materials and with other added elements were also tried here, first on a learned potential. The surface's own atoms could move, but none was added or lost. A structure didn't count if a molecule had come off (but for a hydride that hydrogen bonds hold), if two like added atoms had bonded, if one lay among the held atoms, or if it stood over 6 Å above the starting top. DFT calculated 17 of them and relaxed 12, with PET-MAD-S choosing the optimiser's steps. The lowest in this cell needn't be the real surface's form, nor one that it can reach.", "known_errors": "This surface's values haven't been checked against measurements. On elemental metals, r²SCAN+rVV10 overbound 14 measured adatoms by a mean 12% of their bonds (0.41 eV), and RPBE erred by 5%. Against nine measured enthalpies of reactions among main-group gases, the bare electronic energies were off by a mean 2% (0.16 eV) in r²SCAN+rVV10, 8% in RPBE, 5% in rev-vdW-DF2 and 2% in HSE06. Against four of tungsten's fluorides, which also lack spin–orbit coupling, r²SCAN+rVV10 overbound by a mean 7% (0.9 eV). Removal energies haven't been checked against measurements, and aren't etch rates. They can jump by several eV between coverages, with how well the hole heals. Of about 1,600 whose remaining atoms another calculation also reached, a fifth were over 10% lower with the rest in its lowest known form. RPBE's removal energies can be far below the others'. In one test each on Si, TiN and HfO₂, relaxing the slabs in RPBE at its own volume raised them by 1, 5 and 19% (up to 0.65 eV), which closed under a fifth of that difference. A second search, twice as hard and from another seed, ended over 0.05 eV a cell above or below the first in 3 of 78 plain overlayers, and in 33 of 76 rebuilt layers. Those 33 differed by a median 3% of the mean reaction energy (0.04 eV), and four by over 10%. On the same structures and one k-point, VASP differed from our DFT code by a mean 0.7% in both 173 reaction energies (0.01 eV) and 100 removal energies (0.03 eV).", "lowest_structure_in_r²SCAN+rVV10": "The added atoms lie on the surface, and break none of its back bonds. Still whole: 0 of the 1 HCl.", "reaction_energies_eV (negative is downhill)": [{"reaction": "HCl(g) → HCl(surface, split or whole)", "mean_from_the_starting_surface": {"r²SCAN+rVV10": -2.93, "RPBE": -1.95, "rev-vdW-DF2": -2.63, "HSE06": -2.51}, "methods_on_its_sign": "they agree"}], "the_modified_layer": {"about": "All in r²SCAN+rVV10, as means over each group. For the surface's own atoms, two numbers are the values before and after the modification. Bonds are judged by distance. A back bond joins two of the starting surface's atoms, other than H and terminal groups, and counts as broken once it's 25% longer or another atom has gone into it. ICOHP (more negative for a stronger covalent bond, and not a bond energy) and the bond order ICOBI come from our DFT code's own, still provisional projection, and compare only between bonds of the same elements. Bader's charges are left out where their basins are in doubt. Löwdin's depend on the projection, and show only trends.", "added_atoms": [{"atoms": "1 Cl, bonded to 2 Hf", "height_over_those_Å": 1.27, "Bader_charge_e": -0.72, "Löwdin_charge_e": -0.34, "Cl–Hf": {"length_Å": 2.647, "range_Å": [2.57, 2.72], "ICOHP_eV": -3.16, "ICOBI": 0.46}}, {"atoms": "1 H, bonded to 1 O", "height_over_those_Å": 0.94, "Bader_charge_e": 0.61, "Löwdin_charge_e": 0.43, "H–O": {"length_Å": 0.962, "ICOHP_eV": -9.25, "ICOBI": 0.79}}], "lowest_and_highest_added_atom_over_the_starting_top_Å": [0.22, 1.09], "mean_distance_to_the_nearest_like_added_atom_Å": {"Cl": 10.18, "H": 10.18}, "the_surface's_atoms": [{"atoms": "2 Hf, bonded to 1 Cl of the added atoms", "rise_Å": 0.06, "Bader_charge_e": [2.66, 2.68], "change_of_Löwdin_charge_e": -0.04, "back_bonds_an_atom": {"before": 5.5, "kept": 5.5}, "kept_back_bonds": {"to": "O", "length_Å": [2.083, 2.122], "ICOHP_eV": [-5.24, -4.76], "ICOBI": [0.662, 0.595]}}, {"atoms": "1 O, bonded to 1 H of the added atoms", "rise_Å": 0.34, "Bader_charge_e": [-1.29, -1.3], "change_of_Löwdin_charge_e": -0.02, "back_bonds_an_atom": {"before": 2.0, "kept": 2.0}, "kept_back_bonds": {"to": "Hf", "length_Å": [1.98, 2.166], "ICOHP_eV": [-6.89, -4.35], "ICOBI": [0.909, 0.51]}}], "broken_back_bonds_in_the_cell": 0}, "levels_eV": {"about": "The edges are the highest filled and lowest empty levels on the mesh, from the vacuum over the top face. The whole slab's are often states of its untreated back, so the upper half's take only levels with a third or more of their weight above about the starting slab's middle, and can jump by 1 eV or more as a level crosses that share. They are a thin slab's, which may be surface states, and aren't the bulk's ionisation energy or electron affinity.", "edges": {"r²SCAN+rVV10": {"before": {"whole_slab": [-7.71, -3.46], "upper_half": [-8.09, -3.24]}, "after": {"whole_slab": [-7.41, -3.16], "upper_half": [-7.79, -2.87]}}, "HSE06": {"before": {"whole_slab": [-8.45, -3.1], "upper_half": [-8.83, -2.92]}, "after": {"whole_slab": [-8.15, -2.8], "upper_half": [-8.52, -2.47]}}}, "rise_of_the_vacuum_level_over_the_held_atoms'_potential": {"r²SCAN+rVV10": -0.29, "RPBE": -0.27, "rev-vdW-DF2": -0.29, "HSE06": -0.3}}, "other_structures": {"others_that_r²SCAN+rVV10_relaxed_to_within_0.01_to_0.2_eV_a_cell": 3}, "structure": {"about": "Relaxed in r²SCAN+rVV10, in Cartesian Å, and without its 56 deepest atoms.", "cell": [[10.179, 0.0, 0.0], [0.0, 10.368, 0.0], [0.0, 0.0, 29.0]], "added": ["H 7.99 9.12 13.12", "Cl 5.25 9.27 12.24"], "others": ["O 8.21 9.12 12.18", "O 2.61 1.88 12.03", "O 7.61 1.69 11.97", "O 7.81 6.38 11.93", "O 2.84 6.51 11.91", "O 5.42 4.17 11.78", "O 0.35 4.21 11.77", "O 1.89 9.50 11.75", "Hf 3.40 0.32 11.16", "Hf 8.69 0.43 11.03", "Hf 9.15 5.37 10.96", "Hf 4.09 5.39 10.95", "Hf 1.47 2.92 10.83", "Hf 6.46 2.85 10.81", "Hf 7.04 7.82 10.79", "Hf 1.92 7.85 10.71", "O 10.18 1.58 10.40", "O 0.15 6.86 10.38", "O 5.00 1.55 10.36", "O 5.35 6.76 10.31", "O 8.14 3.92 9.87", "O 3.07 3.94 9.85", "O 8.37 9.15 9.73", "O 3.34 9.09 9.66", "O 2.64 1.26 9.40", "O 7.80 1.29 9.36", "O 7.98 6.51 9.33", "O 2.95 6.47 9.29", "O 6.02 8.79 9.02", "O 0.89 8.80 8.98", "O 0.69 3.70 8.96", "O 5.77 3.67 8.96", "Hf 4.26 2.32 8.52", "Hf 9.38 2.38 8.48", "Hf 4.44 7.66 8.46", "Hf 9.50 7.65 8.46", "Hf 7.13 4.96 8.11", "Hf 2.08 4.96 8.09", "Hf 2.09 10.11 8.07", "Hf 7.16 10.12 8.07"]}, "run_times": ["r²SCAN+rVV10 relaxation of the starting surface in our DFT code, with other functionals' single points, 2 runs (96 atoms): 621 to 896 s each on 16 vCPUs (AMD EPYC).", "r²SCAN+rVV10 relaxations of a gas in our DFT code, with other functionals' single points (2 atoms): 291 s on 8 vCPUs (AMD EPYC).", "relaxations with the treatment undone, on the learned potential PET-MAD-S (1.6): 47 s on 16 vCPUs (AMD EPYC 9755).", "HSE06 single points in our DFT code, from r²SCAN+rVV10's states, 2 runs (96 to 98 atoms): 2,019 to 2,368 s each on 32 vCPUs (AMD EPYC 9755, Intel Xeon).", "basin hopping on the learned potentials PET-MAD-XS and PET-MAD-S (1.6), 2 runs (98 atoms): 1,134 to 1,423 s each on 16 vCPUs (AMD EPYC).", "r²SCAN+rVV10 relaxations of a coverage's candidates in our DFT code, with other functionals' single points (98 atoms): 5,111 s on 16 vCPUs (Intel Xeon).", "relaxations with a learned potential, and not DFT, 2 runs (98 atoms): 1 s each on one shared H100.", "a look for atoms to remove, on the learned potential PET-MAD-S (1.6): 1 s on 16 vCPUs (AMD EPYC)."]}